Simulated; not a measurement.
{"material": "amorphous Ti₂Y₂O₇ on Ge", "family": "amorphous insulators on silicon, germanium and other cubic channels", "design": {"channel": "Ge", "host": "Ti", "guest": "Y", "share": 0.5, "nitrogen": 0}, "what": "band alignment of amorphous Ti₂Y₂O₇ and Ge(001), as the mean of 10 stacks", "method": "A stack is periodic, with two abrupt interfaces on Ge(001), and has no native oxide, interlayer, hydrogen or fixed charge. The insulator has just enough extra anions to take the electrons of the faces' cut bonds. The insulator was melted and quenched between the faces by the learned potential PET-MAD, with every mass set to 25 u, under restraints that keep the channel whole, its back bonds free of anions, the anions apart and the film unpolarised. Then r²SCAN relaxed it for up to about eight steps at one k-point, with the channel's inner planes held, and lined up the two sides by the potentials at their atoms. The insulator's edges are medians over 6 cells of the glass alone, which PET-MAD quenched and r²SCAN relaxed. They are from PBE0 with 1/ε∞ of exact exchange, in one snapshot of PET-MAD's zero-point and 300 K vibrations. The channel's edges are HSE06's at r²SCAN's lattice, with the valence edge raised as spin–orbit coupling raises r²SCAN's. The code is our DFT code, but for the channel's lattice and spin–orbit shift and the glass's ε∞, which are VASP's. The optical permittivity is from r²SCAN in VASP.", "check_against_measurements": {"summary": "This method failed its check, against internal photoemission from one group on 12 channels and photoemission from seven groups on silicon. Between channels, a change in the insulator's conduction edge over the channel's valence edge was 0.68 eV off (root mean square), where 0.5 was allowed and predicting no change gives 0.70. A change of insulator was 0.69 eV off for electrons, against 0.64, and 0.87 for holes, against 0.92. Without silica, both were about twice as far off as predicting no change. Against internal photoemission, the conduction edges of insulators other than silica lay 0.5 eV too low on silicon, on average, and 0.5 eV too high on germanium. Barriers for holes were 0.7 eV too high on average, and Al₂O₃'s and HfO₂'s on silicon 0.9 to 2.3 eV too high. Nine of the alloy channels weren't compared, SiGe among them. The channel's gap, which the barrier for electrons subtracts, is unchecked, as are the density, the permittivity and the bonds.", "properties": {}}, "caveats": ["The potential feels no long-range field, and it sets where the ions near the interface end up, and so the interface's dipole. Melting eight pairs again in r²SCAN moved their mean barriers by up to 0.7 eV, and the standard errors leave that out.", "A stack has a gap if r²SCAN gives it over 0.3 eV at its one k-point. The others are averaged in, and the mean is unsound if they are the majority.", "By our own rule, a cell is partly crystallised if its cations' strongest Bragg peak is over half a perfect crystal's. Glassy ones have 0.15 to 0.4 of it, and some lie between.", "The hybrid's gaps of these glasses can miss those of real films by about 2 eV either way. Silica's is 9.9 eV against a measured 8.9 (Afanas'ev and Stesmans, 2000)."], "percent_of_stacks_with_a_gap": 100.0, "channel_gap_ev": 0.618, "values": {"electron_barrier_ev": 1.847, "hole_barrier_ev": 2.757, "insulator_gap_ev": 5.221, "density_g_cm3": 4.333, "optical_permittivity": 4.188}, "standard_errors_of_sampling": {"electron_barrier_ev": 0.073, "hole_barrier_ev": 0.07, "insulator_gap_ev": 0.047, "density_g_cm3": 0.025, "optical_permittivity": 0.048}, "standard_deviation_between_stacks_ev": 0.189, "with_the_glass_edges_from": {"r2scan": {"electron_barrier_ev": 1.083, "hole_barrier_ev": 1.929}, "hse06": {"electron_barrier_ev": 1.608, "hole_barrier_ev": 2.606}, "dielectric_dependent_pbe0_at_rest": {"electron_barrier_ev": 1.94, "hole_barrier_ev": 2.92}}, "partly_crystallised_but_counted_with_the_rest": {"stacks": "0 of 10", "cells_of_the_glass": "0 of 6"}, "definitions": "The barrier for holes is the channel's valence edge less the insulator's, and that for electrons is the insulator's conduction edge less the channel's. By our own rule, the glass's valence edge passes over one filled level for every 20 anions, which in oxides usually puts it 0.2 to 0.7 eV under the highest, and with nitrogen can put it further. Its conduction edge passes over up to as many empty levels that are spread over fewer than ten atoms.", "run_times": ["r²SCAN and HSE06 on the channel's crystal in our DFT code (8 atoms): 44 s on 16 vCPUs (Intel Xeon).", "melt, quench and vibrations of the glass with PET-MAD, 6 runs (99 atoms): 2,020 to 2,360 s each on 4 vCPUs (AMD EPYC).", "r²SCAN relaxation of the glass in our DFT code, 6 runs (99 atoms): 101 to 805 s each on 16 vCPUs (AMD EPYC, Intel Xeon).", "levels of the glass in our DFT code, once with HSE06 and twice with dielectric-dependent PBE0, 6 runs (99 atoms): 215 to 1,195 s each on 16 vCPUs (AMD EPYC, Intel Xeon).", "melt and quench of the insulator on the channel with PET-MAD, 10 runs (225 atoms): 624 to 1,137 s each on 16 vCPUs (AMD EPYC, Intel Xeon).", "r²SCAN relaxation of the stack in our DFT code, 10 runs (225 atoms): 252 to 705 s each on 16 vCPUs (AMD EPYC, Intel Xeon)."]}